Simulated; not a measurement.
{"formula": "YPd4Sn", "space_group": "Pbam", "property": "optical response and colour of a metal", "method": {"name": "r²SCAN", "program": "dft", "known_error": "In our tests on 21 metals, its reflectance near 633 nm missed the measured one by 4 percentage points in the median, but by 19 to 28 in copper, TiN and AuAl₂, and in an earlier test by 38 in VN."}, "notes": ["The spectrum is that of independent particles, without local fields or spin–orbit coupling. The free electrons' damping isn't calculated, but taken as 0.1 eV. The transitions between bands are smeared by 0.1 eV, and their lifetimes, which would smooth peaks and dips, are left out.", "A reflectance is a flat surface's at normal incidence, and the colour is that of its mirror reflection in daylight. They and ε are means over polarisations. The film is free-standing and has that mean ε, and the sunlight is AM1.5G. The sphere is far smaller than the wavelength, and a value for a range is a mean over photon energy.", "The lowest plasmon is taken as the first energy at which ε₁ rises through zero with an ε₂ under 2, or under 5 if that zero is sharp. The strongest peak of energy loss can lie far higher. Over 8 eV ε₁ often grazes zero, so the plasmon can be many eV wide, and another zero could have counted. Its energy hasn't been tested against measurement."], "values": {"unscreened_plasma_energy_of_free_electrons_eV": 4.12, "least_unscreened_plasma_energy_over_polarisations_eV": 3.34, "polarisation_of_plasmon_and_onset": "along c", "lowest_plasmon_eV": 10.68, "interband_onset_eV": null, "reflectance_percent": {"450 nm": 50, "550 nm": 52, "633 nm": 57, "650 nm": 58}, "permittivity_at_633_nm": {"ε1": -5.1, "ε2": 15}, "interband_ε2": {"0.5 eV": 95, "0.75 eV": 56, "1 eV": 31, "1.25 eV": 24, "1.5 eV": 20, "2 eV": 15, "3 eV": 11, "5 eV": 6.1}, "plasmonic_quality_−ε1/ε2_at_633_nm": 0.34, "colour_CIELAB": {"L*": 78, "a*": 2, "b*": 4, "C*": 4}, "sunlight_absorbed_by_an_opaque_piece_percent": 38, "daylight_through_a_10_nm_film_percent": 32, "width_of_hyperbolic_range_eV": 0.0, "absorption_of_a_small_sphere_in_water_um2_per_um3": {"400 to 700 nm": 20, "700 to 1350 nm": 5.8}, "mean_interband_ε2_from_800_to_2500_nm": 40}, "structure": {"cell": {"a": 5.425, "b": 8.924, "c": 4.572}, "sites": [["Y", "2a", 0, 0, 0], ["Pd", "4g", 0.0376, 0.3344, 0], ["Pd", "4h", 0.1615, 0.7887, 0.5], ["Sn", "2d", 0, 0.5, 0.5]], "relaxed_in": "r²SCAN", "starting_structure": "a calculated one from the Alexandria database"}, "ground_state": {"method": "r²SCAN", "program": "dft", "energy_above_hull_meV_per_atom": 50, "magnetic_order": "none"}, "notes_on_the_results": {"notes": ["The free electrons' plasma energy is 4.12 eV (3.3 along a, 4.2 along b and 4.7 along c). The plasmon is given for light polarised along c, where the crystal conducts best. That polarisation's ε₁ first rises through zero at 5.64 eV, but with an ε₂ of 4.4 that is too damped to count as a plasmon. With such a loss a zero counts only if its width is under a fifth of its energy, and this one's width is more than that energy. The lowest zero that is sharp, or has little loss, is the plasmon at 10.68 eV.", "For light polarised along c, the ε₂ of the transitions between bands is already over 1 at 0.3 eV, the lowest energy that is looked at, so no onset is given. A clear window, in which it stays under 1 just above the plasmon, is looked for only where the plasmon lies under 5 eV.", "At 633 nm, by axis, ε is −2.7 + 16i along a, −2.5 + 14i along b and −10 + 15i along c. Depending on the polarisation, it reflects 54% along a, 52% along b and 66% along c, a contrast of 14 points.", "The absorption of a small sphere of it in water has no strong, clear peak between 0.5 and 5 eV, but rises to 76 μm² per μm³ by 5 eV. The sphere's plasmon needs ε₁ near −3.5 and a small ε₂.", "From 5.91 eV to 7.44 eV, ε₁ is negative for one polarisation and positive for another, and that is the widest of several such stretches. But to count as hyperbolic it has to be larger in size than ε₂ in both, and no such range is 0.05 eV wide. Within that stretch it comes nearest at 6.80 eV, where ε is 0.56 + 4.0i along a, −0.85 + 4.2i along b and 0.24 + 4.4i along c."]}, "run_times": {"this_property": ["r²SCAN single point with independent-particle optics (12 atoms, 280 k-points, 140-point k-mesh for the optics, 214 bands, k·p interpolation between the k-points): 2.9 min on 4 vCPUs (Intel Xeon)."]}}